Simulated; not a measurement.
{"formula": "Ca3AsN", "space_group": "Pm-3m", "property": "electronic permittivity and Born charges", "method": {"name": "HSE06 perturbation theory, with the ions held, on the structure from r²SCAN", "program": "dft", "known_error": "In our tests of HSE06 on 19 crystals without moments, the electronic permittivity was typically 2% from the measured one, and at worst 35% too low."}, "notes": ["The indices and the reflectance, at normal incidence, hold well below the gap and above the vibrations, and the polarisability is by Clausius and Mossotti's relation.", "Tensors have x along a and y in the plane of a and b, and a Born tensor is that of the atom at its site's listed position, with a row for each direction of the field.", "The structure's stability wasn't tested in HSE06.", "The remaining notes are on the crystal's structure and ground state.", "A real form can lie above another if it is made at high pressure or temperature. DFT can also misrank two forms, as r²SCAN puts rutile above anatase, and hcp Co above bcc."], "caution": "Some of these results are doubtful; see the notes after them.", "structure": {"cell": {"a": 4.738}, "sites": [["Ca", "3c", 0, 0.5, 0.5], ["As", "1a", 0, 0, 0], ["N", "1b", 0.5, 0.5, 0.5]], "relaxed_in": "r²SCAN", "starting_structure": "a calculated one from the Materials Project"}, "values": {"electronic_permittivity": 7.44, "refractive_index": 2.73, "principal_refractive_indices": [2.728, 2.728, 2.728], "birefringence": 0.0, "reflectance_below_the_gap": 0.215, "electronic_polarisability_Å3_per_formula_unit": 17.3, "electronic_permittivity_tensor": [[7.44, 0, 0], [0, 7.44, 0], [0, 0, 7.44]], "born_charges_e": [{"site": "Ca", "mean": 2.4, "tensor": [[2.35, 0, 0], [0, 2.42, 0], [0, 0, 2.42]]}, {"site": "As", "mean": -3.14}, {"site": "N", "mean": -4.05}]}, "ground_state": {"method": "r²SCAN", "program": "dft", "energy_above_hull_meV_per_atom": 6, "magnetic_order": "none"}, "notes_on_the_results": {"notes": ["Where the gap without exact exchange is narrow or closed, as it is here, HSE06's electronic permittivity can be far off.", "The remaining notes are on the crystal's structure and ground state.", "The crystal lies 6 meV per atom above another structure of this formula, a measured one (COD 1005009) in space group Pnma.", "At its size, the gap in r²SCAN is typically 20 to 40% too narrow, by our tests, and can be under half the real one."]}, "run_times": {"this_property": ["HSE06 single point (5 atoms, 5×5×5 k-mesh): 8 s on 16 vCPUs (AMD EPYC).", "HSE06 DFPT permittivity and Born charges with their ground state (5 atoms, 5×5×5 k-mesh, 10×10×10 k-mesh for the field's response in a reduced basis, 14×14×14 k-mesh for the sum of the electric susceptibility, 3×3×3 k-mesh for the exact exchange in that response): 2.1 min on 16 vCPUs (AMD EPYC).", "Together these used 36 vCPU-minutes."]}}